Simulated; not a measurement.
{"formula": "Mn2GaC", "space_group": "R3m", "property": "optical response and colour of a metal", "method": {"name": "r²SCAN", "program": "dft", "known_error": "In our tests on 21 metals, its reflectance near 633 nm missed the measured one by 4 percentage points in the median, but by 19 to 28 in copper, TiN and AuAl₂, and in an earlier test by 38 in VN."}, "notes": ["The spectrum is that of independent particles, without local fields or spin–orbit coupling. The free electrons' damping isn't calculated, but taken as 0.1 eV. The transitions between bands are smeared by 0.1 eV, and their lifetimes, which would smooth peaks and dips, are left out.", "A reflectance is a flat surface's at normal incidence, and the colour is that of its mirror reflection in daylight. They and ε are means over polarisations. The film is free-standing and has that mean ε, and the sunlight is AM1.5G. The sphere is far smaller than the wavelength, and a value for a range is a mean over photon energy.", "These are the figures of the magnetic order that is given, and can change much with that order. The plasma energy and colour can be far off if the moments are false.", "The lowest plasmon is taken as the first energy at which ε₁ rises through zero with an ε₂ under 2, or under 5 if that zero is sharp. The strongest peak of energy loss can lie far higher. Over 8 eV ε₁ often grazes zero, so the plasmon can be many eV wide, and another zero could have counted. Its energy hasn't been tested against measurement.", "The remaining notes are on the crystal's structure and ground state.", "r²SCAN can give a metal moments that are too large, or that the real one lacks, and can choose the wrong order."], "caution": "The crystal's structure or ground state is in some doubt; see the notes after the results.", "values": {"unscreened_plasma_energy_of_free_electrons_eV": 2.79, "least_unscreened_plasma_energy_over_polarisations_eV": 2.34, "polarisation_of_plasmon_and_onset": "across c", "lowest_plasmon_eV": 13.41, "interband_onset_eV": null, "reflectance_percent": {"450 nm": 47, "550 nm": 54, "633 nm": 55, "650 nm": 55}, "permittivity_at_633_nm": {"ε1": 7.2, "ε2": 26}, "interband_ε2": {"0.5 eV": 40, "0.75 eV": 36, "1 eV": 31, "1.25 eV": 22, "1.5 eV": 22, "2 eV": 26, "3 eV": 17, "5 eV": 14}, "colour_CIELAB": {"L*": 78, "a*": 1, "b*": 5, "C*": 6}, "sunlight_absorbed_by_an_opaque_piece_percent": 47, "daylight_through_a_10_nm_film_percent": 20, "width_of_hyperbolic_range_eV": 0.0, "absorption_of_a_small_sphere_in_water_um2_per_um3": {"400 to 700 nm": 12, "700 to 1350 nm": 4.2}, "mean_interband_ε2_from_800_to_2500_nm": 29}, "structure": {"cell": {"a": 2.874, "c": 18.967}, "sites": [["Mn", "3a", 0, 0, 0], ["Mn", "3a", 0, 0, 0.2193], ["Ga", "3a", 0, 0, 0.4427], ["C", "3a", 0, 0, 0.6103]], "relaxed_in": "r²SCAN", "starting_structure": "a calculated one from the Alexandria database"}, "ground_state": {"method": "r²SCAN", "program": "dft", "energy_above_hull_meV_per_atom": 36, "magnetic_order": "antiferromagnetic"}, "notes_on_the_results": {"notes": ["The free electrons' plasma energy is 2.79 eV (3.0 across c and 2.3 along c). The plasmon is given for light polarised across c, where the crystal conducts best. That polarisation's ε₁ first rises through zero at 0.51 eV, but with an ε₂ of 44 that is too damped to count as a plasmon. The lowest zero that is sharp, or has little loss, is the plasmon at 13.41 eV.", "Up to 8 eV, the mean ε₂ of the transitions between bands has a local peak of 28 at 1.8 eV. For light polarised across c, the ε₂ of the transitions between bands is already over 1 at 0.3 eV, the lowest energy that is looked at, so no onset is given. A clear window, in which it stays under 1 just above the plasmon, is looked for only where the plasmon lies under 5 eV.", "At 633 nm, depending on the polarisation, it reflects 56% across c and 51% along c, a contrast of 5 points.", "The absorption of a small sphere of it in water has no strong, clear peak between 0.5 and 5 eV, but rises to 39 μm² per μm³ by 5 eV. The sphere's plasmon needs ε₁ near −3.5 and a small ε₂.", "From 3.83 eV to 4.45 eV, ε₁ is negative for one polarisation and positive for another, and that is the widest of several such stretches. But to count as hyperbolic it has to be larger in size than ε₂ in both, and no such range is 0.05 eV wide. Within that stretch it comes nearest at 4.35 eV, where ε is −2.6 + 15i across c and 3.3 + 18i along c.", "The remaining notes are on the crystal's structure and ground state.", "The crystal lies 36 meV per atom above another structure of this formula, one built by analogy with a form of Cr₂GaC, in space group P6_3/mmc."]}, "run_times": {"this_property": ["r²SCAN single point with independent-particle optics (8 atoms, 2,888 k-points, 99 bands, k·p interpolation between the k-points, spin-polarised): 1.8 min on 16 vCPUs (AMD EPYC)."]}}